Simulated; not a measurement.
{"material": "amorphous Mg₀.₇P₀.₃O₁.₄₅ on 4H-SiC", "family": "amorphous insulators on GaN and silicon carbide", "design": {"channel": "4H-SiC", "host": "Mg", "guest": "P", "share": 0.3, "nitrogen": 0}, "what": "one cell of amorphous Mg₀.₇P₀.₃O₁.₄₅", "formula": "Mg33O68P14", "method": "Quenched from the melt with the learned potential PET-MAD, which also gave the vibrations, and relaxed with its cell in r²SCAN (our DFT code). The gap with vibrations is from one snapshot, so its difference from the gap at rest is noisy. A gap is at Γ. It passes over one filled level for every 20 anions, and up to as many empty ones that are spread over fewer than ten atoms. The optical permittivity is from r²SCAN in VASP.", "check_against_measurements": {"summary": "Barriers for holes were compared with 18 photoemission values from three groups, mostly of simple oxides on GaN. A change of insulator within one group's values was 0.63 eV off, against 1.03 eV for predicting no change, but among the metal oxides alone it was hardly better than predicting no change. Barriers for electrons failed the same check (1.6 eV off, no better than no change), and oxynitrides, the interface's own dipole and the other properties are unchecked.", "properties": {"barrier for holes": {"bar": "missed, with an error in a change of 0.63 eV, where 0.5 was allowed and predicting no change gives 1.03", "least_change_taken_as_resolved": "0.65 eV"}}, "failed": {"barrier for electrons": "an error in a change of 1.63 eV, against a bar of 0.50 and 1.60 for predicting no change"}}, "known_limit": "Against 12 measured cases on GaN and SiC, ten of this method's conduction edges were within about 0.8 eV, as often high as low. MgO's was about 3 eV too low, and that of an oxide of Al and Ti 1.5 eV too high. So a change in the barrier for electrons between insulators was no better than predicting none.", "caveats": ["By our own rule, a cell is partly crystallised if its cations' strongest Bragg peak is over half a perfect crystal's. Glassy ones have 0.15 to 0.4 of it, and some lie between.", "The hybrid's gaps of these glasses can miss those of real films by about 2 eV either way. Silica's is 9.9 eV against a measured 8.9 (Afanas'ev and Stesmans, 2000), and MgO's barriers on GaN are 2.3 eV for holes and 0.1 for electrons, against a measured 1.2 and 2.8 (Supardan and colleagues, 2019)."], "quench_ps": 15.0, "partly_crystallised": false, "density_g_cm3": 2.759, "optical_permittivity_zz": 2.462, "gap_ev": {"r2scan": 4.485, "hse06": 5.548, "dielectric_dependent_pbe0": 7.81, "dielectric_dependent_pbe0_with_vibrations": 7.78}, "cations": {"Mg": {"anions_around": 4.788, "median_bond_angstrom": 2.031}, "P": {"anions_around": 4.0, "median_bond_angstrom": 1.54}}, "largest_force_left_ev_angstrom": 0.031, "structure_from_learned_potential": {"lattice_angstrom": [[11.188, 0.0, 0.0], [0.0, 11.188, 0.0], [0.0, 0.0, 11.188]], "sites_fractional": [["Mg", 0.9901, 0.7968, 0.0772], ["O", 0.4353, 0.9327, 0.7768], ["O", 0.6525, 0.2177, 0.0712], ["O", 0.467, 0.182, 0.6745], ["O", 0.602, 0.4973, 0.3634], ["O", 0.4953, 0.7178, 0.7716], ["Mg", 0.3837, 0.606, 0.7108], ["Mg", 0.1662, 0.3784, 0.7373], ["O", 0.1849, 0.5629, 0.1393], ["P", 0.8151, 0.9833, 0.5983], ["O", 0.4254, 0.4463, 0.7864], ["O", 0.245, 0.1118, 0.8521], ["P", 0.1604, 0.6662, 0.7707], ["P", 0.4952, 0.8279, 0.8509], ["P", 0.8835, 0.5453, 0.153], ["O", 0.6315, 0.3752, 0.6373], ["O", 0.7495, 0.5587, 0.1692], ["P", 0.2144, 0.8307, 0.2519], ["O", 0.399, 0.5343, 0.987], ["O", 0.1489, 0.4299, 0.3672], ["Mg", 0.4565, 0.3589, 0.6376], ["Mg", 0.1965, 0.1811, 0.0173], ["O", 0.0251, 0.438, 0.8297], ["O", 0.2542, 0.3307, 0.5909], ["Mg", 0.3333, 0.1736, 0.5657], ["Mg", 0.6949, 0.65, 0.3178], ["O", 0.3517, 0.2711, 0.2698], ["O", 0.3345, 0.7722, 0.2765], ["O", 0.4351, 0.5489, 0.5552], ["O", 0.6415, 0.8153, 0.3434], ["O", 0.688, 0.9714, 0.5499], ["O", 0.1005, 0.08, 0.1442], ["P", 0.113, 0.737, 0.4693], ["O", 0.3386, 0.1073, 0.1053], ["Mg", 0.4339, 0.9692, 0.0624], ["Mg", 0.6144, 0.5171, 0.5378], ["O", 0.3795, 0.518, 0.3222], ["O", 0.4523, 0.3067, 0.4647], ["O", 0.762, 0.0704, 0.9375], ["Mg", 0.1036, 0.4646, 0.0052], ["Mg", 0.0312, 0.2921, 0.2464], ["O", 0.5324, 0.6313, 0.2052], ["Mg", 0.9048, 0.1635, 0.8186], ["O", 0.6801, 0.5346, 0.9117], ["O", 0.9974, 0.4014, 0.6132], ["O", 0.112, 0.7604, 0.3227], ["Mg", 0.1005, 0.317, 0.4952], ["Mg", 0.6471, 0.195, 0.6677], ["O", 0.1065, 0.1793, 0.3852], ["O", 0.5165, 0.944, 0.215], ["Mg", 0.424, 0.1068, 0.8216], ["Mg", 0.0768, 0.023, 0.462], ["Mg", 0.8651, 0.6798, 0.6001], ["P", 0.5062, 0.5109, 0.2658], ["O", 0.1567, 0.657, 0.9083], ["Mg", 0.2829, 0.6722, 0.0362], ["O", 0.0379, 0.7031, 0.7226], ["O", 0.6221, 0.8584, 0.8844], ["Mg", 0.2316, 0.1268, 0.253], ["Mg", 0.6819, 0.4071, 0.8018], ["Mg", 0.4699, 0.2403, 0.1179], ["O", 0.5343, 0.0755, 0.9559], ["Mg", 0.9665, 0.845, 0.7908], ["O", 0.7106, 0.6629, 0.5129], ["O", 0.1483, 0.3187, 0.1191], ["O", 0.9117, 0.0111, 0.5067], ["O", 0.9224, 0.9635, 0.0834], ["O", 0.9376, 0.4508, 0.2387], ["O", 0.9944, 0.1516, 0.9707], ["O", 0.5143, 0.4162, 0.1682], ["O", 0.0678, 0.9828, 0.7875], ["O", 0.3905, 0.1034, 0.4067], ["O", 0.4151, 0.8144, 0.9677], ["O", 0.943, 0.6656, 0.1923], ["O", 0.645, 0.234, 0.8454], ["O", 0.2398, 0.3937, 0.9012], ["Mg", 0.0771, 0.57, 0.2818], ["O", 0.4352, 0.8356, 0.504], ["P", 0.375, 0.4204, 0.9122], ["P", 0.6493, 0.9019, 0.2354], ["P", 0.9314, 0.4268, 0.7307], ["O", 0.6945, 0.8326, 0.1284], ["O", 0.726, 0.0079, 0.2657], ["P", 0.9745, 0.0901, 0.0929], ["P", 0.6518, 0.149, 0.9522], ["O", 0.5619, 0.2034, 0.2914], ["O", 0.8492, 0.8615, 0.6611], ["O", 0.2231, 0.9541, 0.312], ["O", 0.1746, 0.8229, 0.1226], ["O", 0.2084, 0.5505, 0.7136], ["O", 0.8892, 0.7776, 0.9308], ["O", 0.4313, 0.3071, 0.961], ["O", 0.8545, 0.5433, 0.7231], ["Mg", 0.328, 0.8831, 0.6413], ["Mg", 0.255, 0.4203, 0.2181], ["O", 0.2248, 0.0482, 0.6369], ["O", 0.9944, 0.6743, 0.4789], ["P", 0.4467, 0.2237, 0.359], ["O", 0.9234, 0.5188, 0.0247], ["Mg", 0.763, 0.894, 0.9805], ["O", 0.1328, 0.8586, 0.5235], ["Mg", 0.3881, 0.68, 0.4315], ["Mg", 0.831, 0.612, 0.8984], ["Mg", 0.29, 0.4669, 0.4773], ["Mg", 0.4136, 0.9317, 0.358], ["O", 0.2574, 0.7563, 0.7334], ["O", 0.0777, 0.1963, 0.7291], ["O", 0.8456, 0.326, 0.7682], ["O", 0.9022, 0.1757, 0.1776], ["Mg", 0.616, 0.8167, 0.5205], ["P", 0.1517, 0.0835, 0.7535], ["O", 0.2195, 0.6533, 0.4826], ["Mg", 0.5861, 0.5493, 0.0493], ["Mg", 0.7273, 0.1692, 0.2208], ["O", 0.8054, 0.0892, 0.6888]]}, "structure_after_r2scan": {"lattice_angstrom": [[11.403, 0.151, 0.451], [0.151, 10.694, -0.135], [0.451, -0.135, 11.489]], "sites_fractional": [["Mg", 0.0018, 0.7921, 0.0243], ["O", 0.4632, 0.9451, 0.7934], ["O", 0.6518, 0.2461, 0.0546], ["O", 0.4464, 0.1835, 0.6813], ["O", 0.5879, 0.4909, 0.3237], ["O", 0.5221, 0.7222, 0.7537], ["Mg", 0.3915, 0.6056, 0.7311], ["Mg", 0.1576, 0.3765, 0.7444], ["O", 0.1858, 0.5604, 0.1475], ["P", 0.81, 0.9704, 0.5984], ["O", 0.4111, 0.4301, 0.7886], ["O", 0.2524, 0.1034, 0.8639], ["P", 0.1704, 0.6874, 0.7916], ["P", 0.5236, 0.8308, 0.8484], ["P", 0.899, 0.5668, 0.1493], ["O", 0.6167, 0.3753, 0.6347], ["O", 0.7657, 0.5834, 0.1665], ["P", 0.2443, 0.8484, 0.2851], ["O", 0.3695, 0.5311, 0.9764], ["O", 0.156, 0.451, 0.3765], ["Mg", 0.4396, 0.3601, 0.6331], ["Mg", 0.2051, 0.1814, 0.0189], ["O", 0.9968, 0.4479, 0.7954], ["O", 0.2477, 0.331, 0.586], ["Mg", 0.3263, 0.1595, 0.5775], ["Mg", 0.6865, 0.6427, 0.3207], ["O", 0.3267, 0.2502, 0.3215], ["O", 0.3491, 0.8219, 0.3539], ["O", 0.4253, 0.5448, 0.5675], ["O", 0.6421, 0.8201, 0.3201], ["O", 0.6883, 0.0336, 0.6092], ["O", 0.0921, 0.07, 0.1243], ["P", 0.1091, 0.7412, 0.4774], ["O", 0.3312, 0.1098, 0.1111], ["Mg", 0.4115, 0.9503, 0.0763], ["Mg", 0.5914, 0.478, 0.5009], ["O", 0.3761, 0.5588, 0.3386], ["O", 0.4756, 0.3142, 0.4584], ["O", 0.7641, 0.0833, 0.9225], ["Mg", 0.1116, 0.4484, 0.0412], ["Mg", 0.0057, 0.2928, 0.2498], ["O", 0.5166, 0.6259, 0.1718], ["Mg", 0.9146, 0.154, 0.8176], ["O", 0.7045, 0.5391, 0.9091], ["O", 0.9823, 0.3779, 0.5849], ["O", 0.1459, 0.7526, 0.3327], ["Mg", 0.1098, 0.3178, 0.4794], ["Mg", 0.6184, 0.1937, 0.6611], ["O", 0.069, 0.1888, 0.3716], ["O", 0.5114, 0.9364, 0.206], ["Mg", 0.4315, 0.1296, 0.8423], ["Mg", 0.0378, 0.021, 0.4263], ["Mg", 0.8462, 0.6485, 0.5568], ["P", 0.4816, 0.5188, 0.2507], ["O", 0.1486, 0.7065, 0.9285], ["Mg", 0.2814, 0.6719, 0.0499], ["O", 0.062, 0.7159, 0.7285], ["O", 0.6503, 0.8529, 0.8653], ["Mg", 0.2074, 0.1406, 0.2434], ["Mg", 0.676, 0.4166, 0.7892], ["Mg", 0.4644, 0.2301, 0.1111], ["O", 0.5402, 0.078, 0.9759], ["Mg", 0.9617, 0.8585, 0.7678], ["O", 0.6941, 0.6281, 0.4914], ["O", 0.1512, 0.3072, 0.1459], ["O", 0.877, 0.0007, 0.4842], ["O", 0.9212, 0.964, 0.054], ["O", 0.9417, 0.4734, 0.2407], ["O", 0.9892, 0.173, 0.9696], ["O", 0.4391, 0.4075, 0.1814], ["O", 0.0818, 0.9715, 0.8173], ["O", 0.4258, 0.0912, 0.4335], ["O", 0.4488, 0.8014, 0.9628], ["O", 0.9596, 0.6915, 0.1726], ["O", 0.624, 0.2324, 0.8365], ["O", 0.2199, 0.3747, 0.9089], ["Mg", 0.0775, 0.583, 0.2892], ["O", 0.4721, 0.8313, 0.5382], ["P", 0.3538, 0.4096, 0.9115], ["P", 0.6412, 0.8921, 0.2038], ["P", 0.9154, 0.4129, 0.6997], ["O", 0.6802, 0.8095, 0.0962], ["O", 0.7203, 0.0021, 0.2065], ["P", 0.9712, 0.0935, 0.0788], ["P", 0.6488, 0.1591, 0.946], ["O", 0.5451, 0.199, 0.2695], ["O", 0.7921, 0.8247, 0.6095], ["O", 0.1886, 0.9753, 0.3192], ["O", 0.2707, 0.8278, 0.1544], ["O", 0.2164, 0.5544, 0.7583], ["O", 0.89, 0.7716, 0.905], ["O", 0.4077, 0.2909, 0.9592], ["O", 0.8365, 0.5328, 0.6895], ["Mg", 0.3651, 0.8937, 0.6708], ["Mg", 0.2598, 0.4176, 0.2322], ["O", 0.2404, 0.0272, 0.6591], ["O", 0.0007, 0.6625, 0.4659], ["P", 0.4465, 0.2159, 0.3676], ["O", 0.9437, 0.5176, 0.0263], ["Mg", 0.7723, 0.8995, 0.9682], ["O", 0.0872, 0.8723, 0.5227], ["Mg", 0.388, 0.6931, 0.4697], ["Mg", 0.8663, 0.5895, 0.8765], ["Mg", 0.2819, 0.4816, 0.4835], ["Mg", 0.4869, 0.9213, 0.3894], ["O", 0.2792, 0.7643, 0.7524], ["O", 0.0921, 0.1899, 0.7451], ["O", 0.8367, 0.3069, 0.747], ["O", 0.8929, 0.1765, 0.1729], ["Mg", 0.6188, 0.7689, 0.5982], ["P", 0.1639, 0.0713, 0.7729], ["O", 0.215, 0.6705, 0.5178], ["Mg", 0.6406, 0.6316, 0.0432], ["Mg", 0.715, 0.1772, 0.1946], ["O", 0.8815, 0.0064, 0.704]]}, "run_times": ["r²SCAN and HSE06 on the channel's crystal in our DFT code (8 atoms): 8 s on 16 vCPUs (Intel Xeon).", "melt, quench and vibrations of the glass with PET-MAD, 6 runs (115 atoms): 2,301 to 2,423 s each on 4 vCPUs (AMD EPYC).", "r²SCAN relaxation of the glass in our DFT code, 6 runs (115 atoms): 158 to 1,501 s each on 16 vCPUs (Intel Xeon).", "levels of the glass in our DFT code, once with HSE06 and twice with dielectric-dependent PBE0, 6 runs (115 atoms): 297 to 558 s each on 16 vCPUs (Intel Xeon).", "melt and quench of the insulator on the channel with PET-MAD, 10 runs (293 atoms): 1,049 to 2,236 s each on 16 vCPUs (AMD EPYC).", "r²SCAN relaxation of the stack in our DFT code, 10 runs (389 atoms): 240 to 535 s each on 16 vCPUs (Intel Xeon)."]}